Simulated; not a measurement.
{"formula": "EuBi2O4Cl", "space_group": "P4/mmm", "property": "relaxed structure and formation energy", "method": {"name": "r²SCAN", "program": "dft", "known_error": "On oxides and halides in our tests, it missed measured formation enthalpies by 0.07 eV per atom and volumes by 1% on average. Its competing phases and elements may have used any of our builds. Put on one zero, their energies agreed within 0.13 meV per atom in nine of ten, but about one magnetic run in fifty ended in another state."}, "notes": ["A learned potential took the relaxation's first steps, and DFT finished it. No distortion of lower symmetry was looked for, except any that an order of spins or orbitals brings, so the crystal may be unstable against one.", "The values with spin–orbit coupling rest on a further run, with no atom moved and the spins started along c. All the others leave it out. In our tests on four compounds of Pb, formation energies lay 0.12 eV per atom below measured enthalpies on average without the coupling, and 0.03 below with it.", "The hull is built from a list of measured and predicted phases of these elements, in the same method. Most of those were relaxed by a learned potential and then loosely by DFT, which in a few left the potential's cell as it was.", "Without spin–orbit coupling, which lowers free atoms of Tl, Pb, Bi and Po, the cohesive energy is too high.", "Our list of phases has no other structure of this formula, so none was compared.", "r²SCAN puts Eu's filled 4f levels too high, which narrows the gap of a compound of divalent Eu or closes it, and its volume can be 5% too small. It also binds trivalent Eu too weakly, by about 0.6 eV for each Eu atom beyond its usual error, in our test against measurement.", "Its gap is called direct or indirect in the zone of the magnetic cell, which is twice as large as the crystal's primitive cell and folds its bands.", "Beside the open 4f shell of trivalent Ce, Eu or Yb, the gap in r²SCAN usually opens at the 4f levels, and was 4 to 8 times too narrow in our tests on five oxides.", "r²SCAN can choose the wrong magnetic order, or give one to a crystal that really has none."], "caution": "Some of these results are doubtful; see the notes after them.", "values": {"formation_energy_eV_per_atom": -2.017, "energy_above_hull_meV_per_atom": 0, "cohesive_energy_eV_per_atom": 4.44, "band_gap_eV": 0.77, "gap_is_direct": false, "least_direct_gap_eV": 0.78, "density_g_per_cm3": 8.13, "volume_Å3_per_atom": 17.09, "magnetic_order": "antiferromagnetic", "kind_of_order_is_decided_in_this_method": true, "net_moment_μB_per_formula_unit": 0.0, "formation_energy_with_spin_orbit_eV_per_atom": -1.916, "band_gap_with_spin_orbit_eV": 0.76, "dimensions_of_bonding": 3, "is_polar": false, "nearest_neighbours_Å": {"Bi–O": 2.23, "Eu–O": 2.41, "Bi–Cl": 3.4}, "neighbours": {"Eu": "8 O at 2.41 Å [EuO₈ cube]", "Bi": "4 O at 2.23 Å and 4 Cl at 3.40 Å", "O": "2 Bi at 2.23 Å and 2 Eu at 2.41 Å", "Cl": "8 Bi at 3.40 Å"}, "shortest_distances_of_other_pairs_Å": {"Eu–Bi": 3.73, "Eu–Eu": 3.89, "Bi–Bi": 3.89}, "lowest_mixture_of_other_formulas": [{"formula": "Eu3Bi5O12", "space_group": "I-43m", "share_of_atoms": 0.625, "formation_energy_eV_per_atom": -2.016, "structure_is_by_analogy": true}, {"formula": "EuBi3O4Cl4", "space_group": "Pmm2", "share_of_atoms": 0.375, "formation_energy_eV_per_atom": -1.793, "structure_is_from": "our own calculations"}], "energy_above_that_mixture_meV_per_atom": -85}, "measured": ["Measured at an unlisted temperature: a = 3.881 Å and c = 8.933 Å (Schmidt et al., Zeitschrift für anorganische und allgemeine Chemie 626, 125, 2000; COD 1526491). The relaxed volume is 1.6% larger. In the measured cell, the relaxed fractional coordinates put every atom within 0.03 Å of its measured place.", "Measured: volume 16.82 Å³/atom (diffraction)."], "structure": {"cell": {"a": 3.891, "c": 9.032}, "sites": [["Eu", "1a", 0, 0, 0], ["Bi", "2h", 0.5, 0.5, 0.2794], ["O", "4i", 0, 0.5, 0.1583], ["Cl", "1b", 0, 0, 0.5]], "relaxed_in": "r²SCAN", "before_relaxation": {"source": "a measured one from the Crystallography Open Database", "space_group": "P4/mmm", "cell": {"a": 3.881, "c": 8.933}, "sites": [["Eu", "1a", 0, 0, 0], ["Bi", "2h", 0.5, 0.5, 0.2828], ["O", "4i", 0, 0.5, 0.158], ["Cl", "1b", 0, 0, 0.5]]}}, "notes_on_the_results": {"notes": ["Through its 8 O, Eu shares edges with 4 Eu and 8 Bi. Through its 4 O and 4 Cl, Bi shares faces with 5 Bi, edges with 4 Eu and 4 Bi, and corners with 8 Bi.", "The formation energy is relative to distorted bcc Eu (antiferromagnetic in r²SCAN), rhombohedral Bi, O₂ molecules and Cl₂ molecules.", "The relaxed crystal is itself among the listed phases, one from the Materials Project, and the Materials Project or the COD lists a sample in its space group.", "Its Eu has a moment of about 6 μB, which marks it as trivalent, or nearly so. The real trivalent ion has no moment in its ground state, since its orbital moment, which is left out here, cancels its spin. r²SCAN also puts its one empty majority-spin 4f level at or just above the Fermi level, which closes any real gap or makes it far too narrow.", "Spin–orbit coupling changes the gap by at most a third, and on average narrows the direct gaps by under a third of the least one, so the bands are taken not to be inverted by it."]}, "run_times": {"relaxation_and_ground_state": ["r²SCAN single point, 8 runs (spin-polarised): from 5 s (8 atoms, 64 k-points) to 18 s (16 atoms, 64 k-points, light settings) on 4 vCPUs (AMD EPYC), summing to 1.7 min.", "r²SCAN relaxation (8 atoms, 128 k-points, spin-polarised, 6 steps): 12 s on 4 vCPUs (AMD EPYC).", "r²SCAN relaxation, 3 runs (spin-polarised, 2 steps): from 7 s (8 atoms, 294 k-points) to 13 s (16 atoms, 150 k-points) on 16 vCPUs (AMD EPYC), summing to 27 s.", "r²SCAN single point with band energies, 2 runs (16 atoms, 150 k-points, spin-polarised): 15 s (bands at 12 k-points) and 27 s (bands at 91 k-points) on 16 vCPUs (AMD EPYC).", "r²SCAN single point with band energies (16 atoms, 60 k-points, bands at 11 k-points, spin-polarised): 25 s on 4 vCPUs (AMD EPYC).", "r²SCAN+SOC single point with band energies, 2 runs (16 atoms, 60 k-points): 2.3 min (bands at 11 k-points) and 4.8 min (with a search for the band edges over many further k-points) on 16 vCPUs (AMD EPYC).", "Together these used 2.4 vCPU-hours."]}}